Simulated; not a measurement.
{"film": "amorphous In–Ga–Zn oxide (In:Ga:Zn = 3:1:2)", "defect": "an oxygen vacancy", "method": "Plane-wave PAW DFT in VASP 6.6.1, with the potentials In_d, Ga_d_GW, Zn, O and H, at 450 eV, in a periodic amorphous cell of about 72 metal atoms, made self-consistent at the one k-point (¼, ¼, ¼). Each run begins with a rough one in PBEsol, which in a charged cell gives a BRMIX warning, as it starts from neutral atoms. Every run is a single point at a structure that r²SCAN relaxed in our DFT code, in a cell that a learned potential had quenched. A defect's structure is a minimum from a search about one site. It needn't be the lowest there, nor its charge the stable one. The cell has one defect for about 100 O, and a uniform background cancels any charge. Its O are matched to the perfect film's by the least movement, which also names any vacant site, and a distance from the defect is from the nearest of that site and its H. r²SCAN and LAK are meta-GGAs, and HSE06 is a screened hybrid. A quadrupole coupling, as NMR sees it, is C_Q = eQV_zz/h, where V_zz is the largest principal value in size of the electric field gradient at the nucleus, with the atoms at rest and no spin. η is that tensor's asymmetry, from 0 to 1, and near 1 the sign of C_Q means little. Q is 2.85783 for ²H, −25.58 for ¹⁷O, 772 for ¹¹⁵In, 107 for ⁷¹Ga and 122 for ⁶⁷Zn, in mb (Pyykkö, Mol. Phys. 116, 1328, 2018), the last good to 8%. The cores are frozen, so their polarisation is left out. The atoms described are any H, any hydroxyl's O, the nearest metal to any H on metal and, where electrons are trapped, the nearby metal or pair of metals whose spheres gain most s electrons in r²SCAN. Beside an H, those must also match the metals that hold the electrons in our DFT code. If that leaves no O or no metal, the most changed one is added, which is that within 4 Å whose 1s level the defect moves most, up or down. In, Ga and Zn count as bonded to O within 2.65, 2.35 and 2.5 Å, and to H within 2.45, 2.2 and 2.25, and H to O within 1.3.", "film's_making": "The film is modelled by 7 cubic, periodic and stoichiometric cells of 168 atoms, with no surface and no hydrogen of their own. A learned potential cooled each from a melt, at 10 K/ps from 1,900 to 700 K, at no pressure. 1 more of this film's cells was dropped for beginning to crystallise. r²SCAN relaxed the cells to zero pressure, though a cube keeps a shear stress of about 1 GPa, and aged them: it put a vacancy (neutral, and +2) or a proton at each O, or a hydride beside each metal atom, relaxed, undid that and relaxed again, and kept any form that was over 0.04 eV lower with no O–O or metal–metal bond. A wider search can still find lower ones. A sputtered or ALD film isn't made so, and its structure may differ.", "known_errors": "Against PySCF's r²SCAN with all electrons in 11 small molecules, the gradients at In, Ga and Zn were on average 10 to 12% too small with the usual potentials, and 2 to 4% with semicore ones, which free the next s and p shells. With either they were about 4% too small at O, and 3% too large at H. In four cells of amorphous InGaZnO₄, semicore potentials raised In's by 10%, Ga's by 9% and Zn's by 4%. No value here is corrected for that. In five defects' cells with the usual potentials, a cutoff of 600 eV or four k-points moved an element's in r²SCAN by under 1% on average. No larger cell was tried, and no second code has repeated a film.", "lab_check": "Against seven measured couplings of Zn, Ga and O in crystalline oxides and hydroxides, r²SCAN's median miss was 20%, which misses our bar of 15%, LAK's 20% and HSE06's 18%. r²SCAN's were 20 to 26% too small at three Ga, 43% at the one Zn, and up to 17% too large at three O. With semicore potentials, which we tried afterwards, its median miss was 18%. We found none at In or H, or in a film.", "series": "Quadrupole couplings: oxygen vacancies in amorphous In–Ga–Zn oxide (In:Ga:Zn = 3:1:2)", "cell": {"name": "cell 2, site 148", "atoms_with_no_defect": "In36 Ga12 Zn24 O96", "side_Å": 12.87, "film's_density_g/cm³": 6.19}, "charge": "0", "metals_about_the_vacant_site_in_the_perfect_film": "In2Ga", "atoms_within_4_Å_of_the_defect_or_described_below,_by_their_numbers_in_this_cell,_xyz_in_Å": "the vacant site: 0.00 0.00 0.00; In 11: -0.91 1.06 -0.61; In 6: 0.15 -1.55 0.54; O 144: 1.99 1.38 0.06; O 165: 1.88 -1.68 -0.77; O 163: -1.95 1.24 1.49; O 91: -2.73 -0.24 -0.86; O 123: 1.97 -1.08 1.89; Ga 37: 2.26 0.72 1.73; O 93: -0.66 -1.12 2.81; O 119: 0.79 1.22 2.74; O 125: -1.70 -2.52 0.65; Ga 43: -0.97 0.70 2.91; O 159: -0.47 3.18 -0.12; In 21: 3.20 0.16 -1.15; Zn 51: -2.09 -1.53 -2.28; Zn 55: -3.40 -0.06 0.99; Zn 61: 1.39 3.25 0.30; O 166: -1.36 2.34 -2.44; O 99: -1.17 -0.36 -3.46; Zn 68: 1.09 -1.06 3.63; O 155: 1.23 -3.60 1.21", "about_this_form": ["In r²SCAN this form's highest filled level lies over the conduction edge or within 0.3 eV of it, so in a larger cell the band may take its electrons.", "The perfect film here is a lower form of the cell, to which the search for this defect led.", "The film doesn't go back once this defect is undone, so its changes include a lasting rearrangement."], "nuclei": [{"nucleus": "¹⁷O of atom 91", "is": "the most changed O within 4 Å", "neighbours_(and_how_many_O_each_metal_has)": "Ga at 1.85 Å (5 O), Zn at 1.97 Å (4 O), Zn at 2.02 Å (4 O), In at 2.25 Å (4 O)", "from_the_defect_Å": 2.87, "in_the_perfect_film": "Ga at 1.84 Å (4 O), Zn at 1.95 Å (5 O), Zn at 2.04 Å (4 O), In at 2.15 Å (6 O)", "moved_from_there_Å": 0.1, "in_the_perfect_film_in_r²SCAN": {"C_Q_MHz": -1.97, "η": 0.83}, "C_Q_MHz": {"r²SCAN": 3.26, "LAK": 3.02, "HSE06": 3.35}, "η": {"r²SCAN": 0.68, "LAK": 0.7, "HSE06": 0.67}}, {"nucleus": "¹¹⁵In of atom 11", "is": "a metal with a share of the trapped electrons", "neighbours": "O at 2.22, 2.25, 2.28 and 2.35 Å; nearest metal In at 3.03 Å", "from_the_defect_Å": 1.52, "in_the_perfect_film": "O at 2.13, 2.13, 2.15, 2.17, 2.24 and 2.29 Å; nearest metal Zn at 2.97 Å", "moved_from_there_Å": 0.67, "s_electrons_gained_in_r²SCAN": 0.17, "in_the_perfect_film_in_r²SCAN": {"C_Q_MHz": 156, "η": 0.91}, "C_Q_MHz": {"r²SCAN": -212, "LAK": -221, "HSE06": -231}, "η": {"r²SCAN": 0.55, "LAK": 0.52, "HSE06": 0.53}}, {"nucleus": "¹¹⁵In of atom 6", "is": "a metal with a share of the trapped electrons", "neighbours": "O at 2.09, 2.17, 2.31, 2.42 and 2.45 Å; nearest metal In at 3.03 Å", "from_the_defect_Å": 1.65, "in_the_perfect_film": "O at 2.09, 2.11, 2.12, 2.23 and 2.23 Å; nearest metal Zn at 2.92 Å", "moved_from_there_Å": 0.85, "s_electrons_gained_in_r²SCAN": 0.07, "in_the_perfect_film_in_r²SCAN": {"C_Q_MHz": -266, "η": 0.86}, "C_Q_MHz": {"r²SCAN": -247, "LAK": -236, "HSE06": -257}, "η": {"r²SCAN": 0.79, "LAK": 0.93, "HSE06": 0.85}}], "other_atoms_within_4_Å": {"columns": "the atom (and its neighbours), its distance from the defect in Å, C_Q in MHz in the perfect film in r²SCAN, the same here in r²SCAN, LAK and HSE06, and η here in r²SCAN", "rows": ["O 144 (InGaZn, was In2GaZn) 2.42 2.81 4.74 4.55 5.01 0.13", "O 165 (In4) 2.63 1.72 -2.18 -1.91 -2.18 0.81", "O 163 (In2GaZn) 2.74 4.48 2.75 2.66 2.95 0.62", "O 123 (In2GaZn, was InGaZn2) 2.93 -2.65 -2.10 -2.06 -2.17 0.29", "Ga 37 (4 O) 2.94 14.0 16.0 16.1 16.8 0.08", "O 93 (In2GaZn, was InGaZn) 3.10 4.04 2.18 2.13 2.27 0.44", "O 119 (InGa2Zn) 3.10 4.33 4.25 3.98 4.44 0.90", "O 125 (In2Zn, was In2Zn2) 3.11 2.96 4.72 4.39 4.91 0.50", "Ga 43 (4 O) 3.14 13.1 10.6 10.7 10.9 0.70", "O 159 (In3Zn) 3.22 1.68 -1.91 -1.76 -2.07 0.65", "In 21 (6 O) 3.40 221 228 225 239 0.23", "Zn 51 (4 O) 3.45 -23.2 24.7 25.3 25.1 0.58", "Zn 55 (4 O, was 5 O) 3.54 -36.6 -23.0 -23.4 -23.9 0.67", "Zn 61 (4 O) 3.55 -24.8 -16.5 -16.7 -17.2 1.00", "O 166 (In3Ga) 3.64 3.39 2.47 2.31 2.58 0.87", "O 99 (InGaZn) 3.67 4.81 4.77 4.37 5.03 0.23", "Zn 68 (5 O) 3.94 27.9 26.9 27.3 27.2 0.69", "O 155 (In4) 3.99 -1.86 -1.70 -1.66 1.84 0.97"]}, "run_times": ["r²SCAN ground state, with core levels and field gradients, in VASP, 2 runs (167 to 168 atoms): 397 to 607 s each on 16 vCPUs (Intel Xeon).", "LAK ground state, with core levels and field gradients, in VASP (167 atoms): 798 s on 16 vCPUs (AMD EPYC).", "HSE06 ground state, with core levels and field gradients, in VASP (167 atoms): 3,909 s on 16 vCPUs (Intel Xeon)."]}